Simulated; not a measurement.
{"formula": "K3Na3MnBr8", "space_group": "R-3m", "property": "refractive index and optical absorption", "method": {"name": "r²SCAN+U+rVV10 by independent particles, moved to HSE06's gap, without excitons, local fields, phonons or spin–orbit coupling", "program": "dft", "known_error": "We have no test on magnets, and in our tests on 54 other crystals with direct gaps over 1.2 eV, it missed the refractive index measured below the gap by 3% on average."}, "notes": ["In a magnet one shift for all transitions is crude, and those within an ion's own shell, which colour many such crystals, are missing.", "The onsets share the error of HSE06's gap. We have no test on such salts of divalent manganese, and in our tests on ten ionic halides without moments, to which it gave 4 to 6 eV, HSE06 was 1.1 to 2.6 eV narrower than the measured band gap.", "The remaining notes are on the crystal's structure and ground state.", "In our tests on five chlorides and bromides, the gap in r²SCAN with a U was up to 1.5 eV too narrow.", "r²SCAN+U+rVV10 can choose the wrong magnetic order, or give one to a crystal that really has none."], "caution": "Some of these results are doubtful; see the notes after them.", "structure": {"cell": {"a": 8.502, "c": 22.311}, "sites": [["K", "9d", 0.5, 0, 0.5], ["Na", "9e", 0.5, 0, 0], ["Mn", "3a", 0, 0, 0], ["Br", "6c", 0, 0, 0.2594], ["Br", "18h", 0.1542, 0.8458, 0.0687]], "relaxed_in": "r²SCAN+U+rVV10 (U = 1.7 eV on Mn)", "starting_structure": "a calculated one from the Alexandria database"}, "values": {"refractive_index_at_long_wavelengths": 1.67, "electronic_permittivity": 2.8, "refractive_index_at_589_nm": 1.7, "birefringence_at_long_wavelengths": 0.004, "birefringence_at_589_nm": 0.004, "abbe_number": 35, "onset_of_direct_absorption_at_1_per_μm_eV": 5.43, "onset_above_band_gap_eV": 0.64, "onset_of_direct_absorption_at_10_per_μm_eV": 5.84, "direct_absorption_at_589_nm_per_μm": 0, "efficiency_of_an_ideal_solar_cell_0.5_μm_thick_by_direct_absorption_percent": 0.0}, "ground_state": {"method": "r²SCAN+U+rVV10", "program": "dft", "energy_above_hull_meV_per_atom": 28, "magnetic_order": "antiferromagnetic", "kind_of_order_is_decided_in_this_method": false}, "notes_on_the_results": {"notes": ["Every transition is moved up by 0.63 eV, which makes the least direct gap 4.79 eV, as in HSE06. That is also its band gap.", "The transition across r²SCAN+U+rVV10's least direct gap is forbidden or nearly so: its Kane energy 2|p|²/m is under 0.01 eV. The first transition at that point whose mean Kane energy is 1 eV or more lies 0.63 eV higher.", "Direct absorption that is under 1 per μm, but can still matter in a thick piece, begins at the least direct gap of 4.79 eV.", "Some polarisation reaches 1 per μm at 5.41 eV, and at 5.52 eV all of them do, a spread of 0.10 eV. By axis, it is first reached at 5.41 eV across c and 5.52 eV along c.", "Up to 12 eV, the mean ε₂, smoothed by 0.1 eV, has peaks of 1.7 at 6.4 eV, 4.2 at 8.7 eV and 4.5 at 11.0 eV.", "The order of its spins splits polarisations that the given structure makes alike, so the spread of the onsets is unsure, and the birefringence may owe something to that order.", "The remaining notes are on the crystal's structure and ground state.", "The magnetic order is undecided, since the lowest states are too close to rank with confidence. The spins lie 8.5 Å or more apart and hardly couple, so they would be paramagnetic at all but the lowest temperatures.", "The gap depends on the order: in r²SCAN+U+rVV10 and on the same k-points, another state, with a net moment of 5.0 μB per formula unit, has a gap that is 0.16 eV narrower."]}, "run_times": {"this_property": ["HSE06 single point with band energies (30 atoms, 8 k-points, bands at 5 k-points, spin-polarised): 40 s on 32 vCPUs (AMD EPYC).", "r²SCAN+U+rVV10 single point with independent-particle optics (30 atoms, 54 k-points, 297 bands, k·p interpolation between the k-points, spin-polarised): 1.8 min on 16 vCPUs (AMD EPYC).", "r²SCAN+U+rVV10 single point with independent-particle optics (30 atoms, 54 k-points, 1 k-point for the optics, 87 empty bands, spin-polarised): 2.4 min on 16 vCPUs (Intel Xeon).", "Together these used 89 vCPU-minutes."]}}